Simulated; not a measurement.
{"formula": "Cs6H2Br3Cl", "space_group": "C2/m", "property": "orbital make-up of the electronic states", "method": {"name": "r²SCAN+rVV10, with Löwdin's projections of the states", "program": "our DFT code", "known_error": "In our tests on 61 crystals, our DFT code and VASP agreed within 0.05 eV on a centre and 1 point on a share nine times in ten, but another choice of orbitals often changes a share by 10 to 60% of itself, and typically moves a centre by 0.1 eV, or by 0.3 for an early metal's d and 0.7 for a metal's p."}, "notes": ["Our DFT code projects the states on free atoms' orbitals, made orthogonal by Löwdin's method, and our own script averages over energy, so counts and shares are approximate.", "A shell's centre is the mean energy of the middle 80% of its filled states, over all its element's atoms, and its marks are the means around their 10% and 90% points. Its count includes its share of the bonds, so a formally empty shell has one too.", "Energies are from the valence-band top, and states are counted down to −12 eV, or −17 for Cs 5p, Br 4p and Cl 3p. A shell may have gaps between its marks, so its centre is a mean and needn't be a level. Weight in a distant band can pull a mark far out, and the centre too.", "The shares of the highest filled and the lowest empty state are means over any states that are degenerate with them. Those within 0.3 eV can differ, since a flatter band nearby can outweigh that state.", "The empty d shell of Cs isn't projected on, so the other atoms' shares take in part of that weight.", "These states are calculated without spin–orbit coupling, which would split Br 4p and Cs 5p.", "The remaining notes are on the crystal's structure and ground state.", "The gap in r²SCAN+rVV10 is typically 20 to 30% too narrow, by our tests."], "caution": "Some of these results are doubtful; see the notes after them.", "structure": {"cell": {"a": 8.432, "b": 14.582, "c": 8.473, "beta": 109.44}, "sites": [["Cs", "4i", 0.2253, 0, 0.2192], ["Cs", "8j", 0.2481, 0.3262, 0.2244], ["H", "4g", 0, 0.1682, 0], ["Br", "2c", 0, 0, 0.5], ["Br", "4h", 0, 0.3397, 0.5], ["Cl", "2b", 0, 0.5, 0]], "relaxed_in": "r²SCAN+rVV10", "starting_structure": "a calculated one from the Alexandria database"}, "values": {"filled_shells": {"Cs 5p": {"electrons_per_atom": 6.0, "centre_eV": -7.98, "lower_mark_eV": -8.2, "upper_mark_eV": -7.8}, "H 1s": {"electrons_per_atom": 1.6, "centre_eV": -0.08, "lower_mark_eV": -0.3, "upper_mark_eV": 0.0}, "Br 4p": {"electrons_per_atom": 5.8, "centre_eV": -1.97, "lower_mark_eV": -2.2, "upper_mark_eV": -1.8}, "Cl 3p": {"electrons_per_atom": 5.8, "centre_eV": -2.54, "lower_mark_eV": -2.6, "upper_mark_eV": -2.2}}, "shares_within_0.3_eV_of_the_valence_band_top_percent": {"H 1s": 79, "Br 4p": 2, "the rest": 19}, "shares_within_0.3_eV_of_the_conduction_band_bottom_percent": {"H 1s": 1, "the rest": 98}, "shares_of_the_highest_filled_state_percent": {"H 1s": 89, "Br 4p": 1, "the rest": 9}, "shares_of_the_lowest_empty_state_percent": {"Cl 3p": 2, "the rest": 98}}, "ground_state": {"method": "r²SCAN+rVV10", "program": "our DFT code", "energy_above_hull_meV_per_atom": 44, "magnetic_order": "none"}, "notes_on_the_results": {"notes": ["The highest energy at which Cs 5p holds most of the states is −7.74 eV, and the next band begins 5.05 eV above that.", "The rest of the states lies in shells that aren't named, such as most elements' outer s, or in no orbital, as between the atoms. At the conduction-band bottom it is so large that the named shells are a poor description. Most metals' empty p shells aren't projected on, so their neighbours' counts and shares take in part of that weight."]}, "run_times": {"this_property": ["Our DFT code, r²SCAN+rVV10 single point with density of states (12 atoms, 4×4×4 k-mesh, 448-point k-mesh for the density of states): 59 s on 16 vCPUs (Intel Xeon)."]}}